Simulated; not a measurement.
{"title": "H* + H* → H₂(g), with one atom from each of two neighbouring top atoms that aren't dimerised (SiH–H and SiH–H) on H-covered Si(001)-2×1, strained by −3.0% in its plane", "sort": "recombinative desorption", "process": "epitaxy on Si from the vapour, or its doping, pretreatment or contamination", "equation": "H* + H* → H₂(g)", "surface": "H-covered Si(001)-2×1, strained by −3.0% in its plane: rows of dimers, of which one in eight is opened into two units like those of the dihydride. Each dangling bond bears H. The site is two neighbouring top atoms that aren't dimerised (Si and Si), which each bear H. Each also has an outer H. In this step one atom leaves each of the two, so that they can dimerise. Both can instead leave one of them, which for H₂ on Si has a far lower barrier, so this needn't be the face's own. In the equation, * marks a group on the surface.", "series": [{"series": "recombinative desorption, as the strain changes (reaction: H* + H* → H₂(g); crystal: Si; face: (001)-2×1; cover of the other sites: H; with one atom from each of two neighbouring top atoms that aren't dimerised (SiH–H and SiH–H))", "what_changes": "the strain", "here": "strained by −3.0% in its plane"}, {"series": "recombinative desorption, as the site changes (reaction: H* + H* → H₂(g); crystal: Si; face: (001)-2×1; cover of the other sites: H; strain: strained by −3.0% in its plane)", "what_changes": "the site", "here": "with one atom from each of two neighbouring top atoms that aren't dimerised (SiH–H and SiH–H)"}, {"series": "recombinative desorption, as the reaction changes (crystal: Si; face: (001)-2×1; cover of the other sites: H; site: two neighbouring top atoms that aren't dimerised; strain: strained by −3.0% in its plane)", "what_changes": "the reaction", "here": "H* + H* → H₂(g), with one atom from each of two neighbouring top atoms that aren't dimerised (SiH–H and SiH–H)"}, {"series": "recombinative desorption, as the crystal changes (reaction: H* + H* → H₂(g); face: (001)-2×1; cover of the other sites: H; site: two neighbouring top atoms that aren't dimerised; strain: strained by −3.0% in its plane)", "what_changes": "the crystal", "here": "Si, with one atom from each of two neighbouring top atoms that aren't dimerised (SiH–H and SiH–H)"}], "method": {"slab": "The slab has 7 atomic layers, and was built, before its strain, at the bulk's r²SCAN+rVV10 lattice constants. Its lowest two layers are held, as is the underside's ending of H. The top's reconstruction and cover were chosen, and weren't tested against others. For this record DFT relaxed all but the 64 held atoms of the slab's 162 (Si₁₁₂H₅₀), in a periodic cell of 14.91 by 14.91 Å at 90° (2.22 nm²) that is 25 Å high.", "dft": "Plane-wave PAW DFT in our DFT code, with a cutoff of 510 eV (around which the plane waves fade out), the single k-point (0.25, 0.25), Gaussian smearing of 0.02 eV and a dipole correction. Each gas is one molecule in a box, at the same cutoff. Structures were converged on r²SCAN+rVV10's own forces, to 0.03 eV/Å unless a doubt says otherwise, by our optimiser, in which a learned potential only chooses the next point. Each energy is then a single point with a search for lower electronic states, magnetic ones included. The values in HSE06-D3(BJ), rev-vdW-DF2, RPBE and ωB97M-V are such single points on r²SCAN+rVV10's structures, and not those methods' own minima or saddles. RPBE has no dispersion term, so can put a state that dispersion binds, as it does a large adsorbed molecule, far too high.", "search": "Paths were searched with the potential PET-MAD (PET-MAD-S 1.6, learned from r²SCAN without spin), with D3(BJ) added. From 1 choice of reacting atoms it relaxed 95 poses with the bonds half made, tried to climb from 2 of them to saddles, and drove the bonds from 10 other starts, and found 10 paths, repeats included. 2 of the lowest paths were then tried in DFT. The record gives one that runs downhill from the gas if there is one, and otherwise the lowest, preferring those without side reactions. Each saddle has a negative curvature in DFT, and was followed down on both sides. A lower path, or another reaction altogether, may exist.", "clusters": "A value “on a cluster” is the slab's in ωB97M-V, plus the named method's less ωB97M-V's on H16Si9, which is cut from each structure around the reacting atoms, with H on its 12 cut bonds. A gas is its own cluster. Those runs are our DFT code's, all-electron and scalar-relativistic, with the functionals in x2c-TZVPPall with added diffuse functions, and with no counterpoise correction. CCSD(T) is on restricted Hartree–Fock orbitals, with a frozen core and frozen natural orbitals, in x2c-TZVPPall, and MP2 adds the step to x2c-QZVPPall with diffuse functions, without extrapolating. Whatever the cluster leaves out, such as most of a molecule's binding by dispersion, stays the hybrid's. As a test of the cut, the change from r²SCAN+rVV10 to ωB97M-V in the barrier differs by 0.05 eV between cluster and slab, or 2% of that value.", "zero_point_terms": "They are harmonic, from the vibrations of 10 atoms at and around the reacting bonds, with all the others held. Each is for r²SCAN+rVV10's own states, and needn't suit a method whose value is between others."}, "known_errors": ["This sort of step missed our check against measurements. Against 6 measured barriers to the desorption of H₂ from Si, Ge and diamond, and of HCl and HBr from Ge, with zero-point terms added and the lowest of our mechanisms for each, r²SCAN+rVV10 was off by 0.33 eV on average (15% of their mean size), and too high in 4. On the same structures the error was 0.34 eV (15%) in HSE06-D3(BJ), 0.43 eV (19%) in rev-vdW-DF2, 0.49 eV (21%) in RPBE. Of 8 differences over 0.3 eV between those cases, r²SCAN+rVV10 had the right sign in 8, and was off by 0.63 eV (39%) on average. Most of the references rest on desorption peaks with an assumed prefactor, and are uncertain by about 15%. The largest misses, on diamond, are each for one mechanism. ", "In 94 random steps of this kind, a second search with two to four times the tries found a path more than 0.1 eV lower, or one with no barrier, in 6, where barriers averaged 1.0 eV. Six slower ones hadn't ended, and neither search can find a mechanism that wasn't among its routes.", "On our structures, mostly of non-metals, VASP's single points repeated 133 of r²SCAN+rVV10's barriers to 0.008 eV on average (1% of their mean size), and 159 reaction energies to 0.012 eV (1%). A finer k-mesh moved such values by under 0.01 eV on average (under 1%), and by 0.17 eV at most.", "Energies are electronic ones, extrapolated to no smearing, with no zero-point, thermal or entropy terms and no spin–orbit coupling. They hold for this slab and coverage, and the slab's size wasn't varied for this case."], "reacting_bonds": {"site_and_mechanism": "the two groups join and leave", "bonds_to_form": ["H161–H162"], "bonds_to_break": ["Si11–H161", "Si12–H162"], "pairs_that_the_search_drew_together": ["Si11–Si12"]}, "outcome": "One saddle was found on the path.", "values": [{"quantity": "barrier", "definition": "The energy of the saddle less that of the surface before the step.", "eV": {"r²SCAN+rVV10": 2.67, "CCSD(T) on a cluster": 2.97, "HSE06-D3(BJ)": 2.61, "rev-vdW-DF2": 2.54, "RPBE": 2.49, "ωB97M-V": 2.93}, "agreement": "The slab's 4 methods with dispersion span 0.39 eV, or 15% of r²SCAN+rVV10's value.", "zero_point_term_to_add_eV": {"r²SCAN+rVV10": -0.1}}, {"quantity": "reverse barrier", "definition": "The energy of the saddle less that of the path's end.", "eV": {"r²SCAN+rVV10": 2.57, "CCSD(T) on a cluster": 2.82, "HSE06-D3(BJ)": 2.51, "rev-vdW-DF2": 2.49, "RPBE": 2.65, "ωB97M-V": 2.73}, "agreement": "The slab's 4 methods with dispersion span 0.24 eV, or 9% of r²SCAN+rVV10's value.", "zero_point_term_to_add_eV": {"r²SCAN+rVV10": 0.01}}, {"quantity": "reaction energy", "definition": "The energy of the products apart less that of the surface before the step. It's negative where the step releases energy. The surface after was relaxed from this path's end, and may not be in its lowest form.", "eV": {"r²SCAN+rVV10": 0.13, "CCSD(T) on a cluster": 0.2, "HSE06-D3(BJ)": 0.16, "rev-vdW-DF2": 0.09, "RPBE": -0.18, "ωB97M-V": 0.26}, "agreement": "The slab's 4 methods with dispersion agree on the sign, and span 0.17 eV, or 131% of r²SCAN+rVV10's value. RPBE, without dispersion, has the opposite sign to r²SCAN+rVV10.", "zero_point_term_to_add_eV": {"r²SCAN+rVV10": -0.15}}, {"quantity": "reaction energy before anything leaves", "definition": "The energy of the path's end less that of the surface before the step.", "eV": {"r²SCAN+rVV10": 0.1, "CCSD(T) on a cluster": 0.15, "HSE06-D3(BJ)": 0.1, "rev-vdW-DF2": 0.05, "RPBE": -0.16, "ωB97M-V": 0.21}, "agreement": "The slab's 4 methods with dispersion agree on the sign, and span 0.16 eV. RPBE, without dispersion, has the opposite sign to r²SCAN+rVV10.", "zero_point_term_to_add_eV": {"r²SCAN+rVV10": -0.11}}, {"quantity": "desorption energy of what leaves", "definition": "The energy of the products apart less that of the path's end. It includes the surface's relaxation afterwards, and no barrier to it was searched for.", "eV": {"r²SCAN+rVV10": 0.03, "CCSD(T) on a cluster": 0.05, "HSE06-D3(BJ)": 0.06, "rev-vdW-DF2": 0.04, "RPBE": -0.02, "ωB97M-V": 0.05}, "agreement": "The slab's 4 methods with dispersion agree on the sign, and span 0.03 eV.", "zero_point_term_to_add_eV": {"r²SCAN+rVV10": -0.04}}], "rate_constants": {"about": "log₁₀ of rates in s⁻¹ over one saddle at one site, by harmonic transition-state theory. Each takes its method's energies, and r²SCAN+rVV10's quantum vibrations of the atoms that the zero-point terms cover, with those under 50 cm⁻¹ raised to that. The spread is that of the methods with dispersion. It isn't the whole error, since tunnelling, other paths, anharmonic motion and the other atoms' entropy are left out. None is given where a barrier is too low for the theory, or from a molecule that the method binds by under 3kT. They haven't been checked against measurements, and aren't rates of growth or etching.", "tables": [{"of": "From the surface before the step over the saddle.", "rates": [{"celsius": 400, "log10_per_second": {"r²SCAN+rVV10": -6.0, "CCSD(T) on a cluster": -8.2, "HSE06-D3(BJ)": -5.6, "rev-vdW-DF2": -5.0, "RPBE": -4.6, "ωB97M-V": -8.0}, "spread_in_decades": 3.2}, {"celsius": 600, "log10_per_second": {"r²SCAN+rVV10": -1.5, "CCSD(T) on a cluster": -3.2, "HSE06-D3(BJ)": -1.2, "rev-vdW-DF2": -0.8, "RPBE": -0.4, "ωB97M-V": -3.0}, "spread_in_decades": 2.4}, {"celsius": 800, "log10_per_second": {"r²SCAN+rVV10": 1.3, "CCSD(T) on a cluster": -0.1, "HSE06-D3(BJ)": 1.6, "rev-vdW-DF2": 1.9, "RPBE": 2.2, "ωB97M-V": 0.1}, "spread_in_decades": 2.0}, {"celsius": 1000, "log10_per_second": {"r²SCAN+rVV10": 3.3, "CCSD(T) on a cluster": 2.1, "HSE06-D3(BJ)": 3.5, "rev-vdW-DF2": 3.8, "RPBE": 4.0, "ωB97M-V": 2.2}, "spread_in_decades": 1.7}]}]}, "states": {"about": "All of these are r²SCAN+rVV10's, unless a key names another method. An atom's number is its place in the cell, and a bonded neighbour is any atom within about 1.3 times the sum of the covalent radii, which at a saddle can be a mere contact. Energies count from the surface before the step, with any arriving gas far away. An imaginary wavenumber is from DFT's curvature along a direction that the optimiser's model gave, so its size is a lower limit. Stiff vibrations are the harmonic ones above 1300 cm⁻¹, of the atoms around the reacting bonds alone. Bader's charges are left out where their basins were doubtful, and on a slab with covalent bonds between like atoms, where their signs can mislead. Löwdin's are on another scale, and are too positive by the electrons that their orbitals miss, as their mean shows. A slab's gap and edges are those of the whole thin slab at its k-points, surface states and underside included, so they aren't the material's own. Those points omit Γ, so they can overstate even the slab's gap, and serve only to compare states. Where a molecule has no bound empty level, its LUMO is a state of its box. The dipole is the whole cell's, and is positive where its positive end is on top.", "in_order": [{"state": "the surface before the step", "is": "a minimum", "energy_eV": 0.0, "lengths_Å": {"H161–H162": 2.16, "Si11–H161": 1.49, "Si12–H162": 1.49, "Si11–Si12": 4.06}, "stiff_vibrations_per_cm": [2181, 2182, 2199, 2219], "bonded_neighbours_Å": {"Si11": "H161 1.49, H145 1.49, Si27 2.32, Si23 2.32", "Si12": "H162 1.49, H146 1.49, Si24 2.32, Si28 2.32", "H161": "Si11 1.49", "H162": "Si12 1.49"}, "loewdin_charges_e": {"Si11": 0.27, "Si12": 0.27, "H161": -0.06, "H162": -0.06, "mean of all atoms": 0.04}, "gap_eV": {"r²SCAN+rVV10": 1.74, "HSE06-D3(BJ)": 2.22}, "band_edges_from_the_vacuum_eV": {"r²SCAN+rVV10": {"highest_filled": -5.14, "lowest_empty": -3.4}, "HSE06-D3(BJ)": {"highest_filled": -5.4, "lowest_empty": -3.18}}, "dipole_e_Å": 0.26}, {"state": "the path's start", "is": "a minimum", "energy_eV": 0.0, "lengths_Å": {"H161–H162": 2.16, "Si11–H161": 1.48, "Si12–H162": 1.48, "Si11–Si12": 4.06}}, {"state": "the saddle", "is": "a saddle", "energy_eV": 2.67, "lengths_Å": {"H161–H162": 0.87, "Si11–H161": 1.79, "Si12–H162": 2.25, "Si11–Si12": 3.14}, "angles_deg": {"Si11–H161–H162": 74, "Si12–H162–H161": 179}, "imaginary_wavenumber_per_cm": 999, "stiff_vibrations_per_cm": [1409, 2049, 2076, 2472], "bonded_neighbours_Å": {"Si11": "H145 1.51, H162 1.77, H161 1.79, Si27 2.30, Si23 2.30", "Si12": "H146 1.51, Si24 2.32, Si28 2.32", "H161": "H162 0.87, Si11 1.79", "H162": "H161 0.87, Si11 1.77"}, "loewdin_charges_e": {"Si11": 0.43, "Si12": -0.14, "H161": 0.06, "H162": 0.13, "mean of all atoms": 0.04}, "gap_eV": {"r²SCAN+rVV10": 1.55, "HSE06-D3(BJ)": 1.99}, "dipole_e_Å": 0.37}, {"state": "the path's end", "is": "a minimum", "energy_eV": 0.1, "lengths_Å": {"H161–H162": 0.74, "Si11–H161": 3.96, "Si12–H162": 3.54, "Si11–Si12": 2.4}, "stiff_vibrations_per_cm": [2160, 2168, 4408], "bonded_neighbours_Å": {"Si11": "H145 1.49, Si27 2.33, Si23 2.33, Si12 2.40", "Si12": "H146 1.49, Si28 2.32, Si24 2.33, Si11 2.40", "H161": "H162 0.74", "H162": "H161 0.74"}, "loewdin_charges_e": {"Si11": 0.15, "Si12": 0.15, "H161": 0.05, "H162": 0.03, "mean of all atoms": 0.04}, "gap_eV": {"r²SCAN+rVV10": 1.74, "HSE06-D3(BJ)": 2.22}, "dipole_e_Å": 0.27}, {"state": "the surface after the step", "is": "a minimum", "lengths_Å": {"Si11–Si12": 2.4}, "stiff_vibrations_per_cm": [2159, 2165], "bonded_neighbours_Å": {"Si11": "H145 1.49, Si23 2.33, Si27 2.33, Si12 2.40", "Si12": "H146 1.49, Si28 2.33, Si24 2.33, Si11 2.40"}, "loewdin_charges_e": {"Si11": 0.15, "Si12": 0.15, "mean of all atoms": 0.04}, "gap_eV": {"r²SCAN+rVV10": 1.74, "HSE06-D3(BJ)": 2.22}, "band_edges_from_the_vacuum_eV": {"r²SCAN+rVV10": {"highest_filled": -5.13, "lowest_empty": -3.39}, "HSE06-D3(BJ)": {"highest_filled": -5.39, "lowest_empty": -3.17}}, "dipole_e_Å": 0.26}, {"state": "the leaving gas", "is": "a molecule of H₂", "lengths_Å": {"H161–H162": 0.74}, "stiff_vibrations_per_cm": [4430], "bonded_neighbours_Å": {"H161": "H162 0.74", "H162": "H161 0.74"}, "loewdin_charges_e": {"H161": 0.04, "H162": 0.04, "mean of all atoms": 0.04}, "homo_lumo_gap_eV": {"r²SCAN+rVV10": 10.91, "HSE06-D3(BJ)": 11.49}}]}, "structures": {"about": "Positions in Å of the reacting groups and the atoms that hold them, with the vacuum along +z. The slab is periodic in its plane, so two bonded atoms may be printed a cell apart. The minima and saddles are r²SCAN+rVV10's.", "the path's start": "Si11 7.29 7.46 15.31; Si12 11.35 7.46 15.31; Si23 7.50 5.59 13.95; Si24 11.14 5.59 13.95; Si27 7.50 9.33 13.95; Si28 11.14 9.33 13.95; H145 5.91 7.46 15.88; H146 12.72 7.46 15.89; H161 8.23 7.46 16.46; H162 10.39 7.46 16.45", "the saddle": "Si11 7.39 7.46 15.14; Si12 10.52 7.46 15.29; Si23 7.55 5.53 13.90; Si24 11.12 5.65 13.98; Si27 7.55 9.39 13.90; Si28 11.12 9.27 13.98; H145 6.04 7.46 15.82; H146 11.45 7.46 16.48; H161 7.83 7.45 16.88; H162 8.59 7.45 16.44", "the path's end": "Si11 8.12 7.46 15.21; Si12 10.52 7.46 15.20; Si23 7.55 5.59 13.94; Si24 11.10 5.59 13.94; Si27 7.55 9.32 13.94; Si28 11.09 9.32 13.94; H145 7.54 7.47 16.58; H146 11.10 7.46 16.58; H161 9.05 5.53 18.54; H162 9.66 5.69 18.15"}, "run_times": ["relaxations with the learned potential PET-MAD and D3(BJ) (162 atoms): 29 s on 8 vCPUs (Intel Xeon).", "search for the step's paths with the learned potential PET-MAD and D3(BJ) (162 atoms): 1,210 s on 16 vCPUs (AMD EPYC).", "r²SCAN+rVV10 relaxation in our DFT code, with the learned potential PET-MAD choosing the steps, 2 runs (160 to 162 atoms): 70 to 85 s each on 16 vCPUs (AMD EPYC).", "r²SCAN+rVV10 single point in our DFT code, with a search for lower electronic states, 6 runs (160 to 162 atoms): 140 to 326 s each on 16 vCPUs (AMD EPYC, Intel Xeon).", "r²SCAN+rVV10 search for saddles and their ends in our DFT code, with the learned potential PET-MAD choosing the steps (162 atoms): 2,560 s on 16 vCPUs (AMD EPYC).", "r²SCAN+rVV10 relaxation of a molecule in our DFT code, with the learned potential PET-MAD choosing the steps (2 atoms): 25 s on 8 vCPUs (AMD EPYC).", "r²SCAN+rVV10 single point of a molecule in our DFT code, with a search for lower electronic states (2 atoms): 24 s on 8 vCPUs (AMD EPYC).", "rev-vdW-DF2 single point of a molecule in our DFT code, with a search for lower electronic states (2 atoms): 15 s on 8 vCPUs (AMD EPYC).", "RPBE single point of a molecule in our DFT code, with a search for lower electronic states (2 atoms): 10 s on 8 vCPUs (AMD EPYC).", "HSE06-D3(BJ) single point of a molecule in our DFT code, with a search for lower electronic states (2 atoms): 16 s on 8 vCPUs (AMD EPYC).", "ωB97M-V single point of a molecule in our DFT code, with a search for lower electronic states (2 atoms): 40 s on 8 vCPUs (AMD EPYC).", "rev-vdW-DF2 single point in our DFT code, with a search for lower electronic states (162 atoms): 86 s on 16 vCPUs (AMD EPYC).", "RPBE single point in our DFT code, with a search for lower electronic states (162 atoms): 63 s on 16 vCPUs (AMD EPYC).", "HSE06-D3(BJ) single point in our DFT code, with a search for lower electronic states (162 atoms): 20 s on one H200.", "ωB97M-V single point in our DFT code, with a search for lower electronic states (162 atoms): 60 s on one H200.", "rev-vdW-DF2 single points on 3 structures in our DFT code, with a search for lower electronic states (162 atoms): 245 s on 16 vCPUs (AMD EPYC).", "RPBE single points on 3 structures in our DFT code, with a search for lower electronic states (162 atoms): 272 s on 16 vCPUs (AMD EPYC).", "HSE06-D3(BJ) single points on 3 structures in our DFT code, with a search for lower electronic states (162 atoms): 65 s on one H200.", "ωB97M-V single points on 3 structures in our DFT code, with a search for lower electronic states (162 atoms): 185 s on one H200.", "r²SCAN+rVV10 force constants by finite differences in our DFT code, 4 runs (160 to 162 atoms): 542 to 1,433 s each on 16 vCPUs (AMD EPYC, Intel Xeon).", "r²SCAN+rVV10 force constants by finite differences in our DFT code (2 atoms): 33 s on 8 vCPUs (AMD EPYC).", "single points of a molecule or a capped cluster in HSE06-D3(BJ), ωB97M-V, r²SCAN+rVV10, in a triple-zeta basis, in our DFT code, 5 runs (2 to 25 atoms): 7 to 78 s each on 8 vCPUs (Intel Xeon).", "CCSD(T) of a molecule or a capped cluster in a triple-zeta basis, with MP2 in a quadruple-zeta one, in our DFT code, 4 runs (23 to 25 atoms): 93 to 212 s each on 32 vCPUs (AMD EPYC).", "CCSD(T) of a molecule or a capped cluster in a triple-zeta basis, with MP2 in a quadruple-zeta one, in our DFT code (2 atoms): 8 s on 8 vCPUs (Intel Xeon)."]}